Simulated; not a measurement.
{"formula": "Zr6C3N2", "space_group": "C2/m", "property": "surface energy and work function", "of": {"face": "(1 0 -1)", "termination": "Zr, with Zr4C3N2 at 0.11 Å beneath it as cut"}, "method": {"name": "r²SCAN on a slab", "program": "dft", "known_error": "In our r²SCAN tests, work functions were 0.2 eV too low on average and up to 0.7 (37 faces of 16 crystals), and five elements' mean surface energies within 21% of measurement; compounds' are untested."}, "notes": ["The surface stress is rough: in our test on one face of a metal, it went from 0.8 to 1.9 N/m with the mesh and the thickness.", "The cut breaks 36.8 Zr–Zr (3.22 to 3.47 Å), 9.2 Zr–C (2.22 to 2.37 Å) and 6.1 Zr–N (2.31 Å) bonds per nm², for the two new faces together.", "The slab is bare and stoichiometric. A learned potential (PET-OMat) chose its cut and starting positions, from which r²SCAN relaxed it. A reconstruction may have been missed, and no other thickness was tried."], "structure": {"cell": {"a": 5.738, "b": 9.908, "c": 5.7, "beta": 109.64}, "sites": [["Zr", "4i", 0.2384, 0, 0.7628], ["Zr", "8j", 0.24, 0.1748, 0.2466], ["C", "2a", 0, 0, 0], ["C", "4g", 0, 0.3325, 0], ["N", "4h", 0, 0.167, 0.5]], "relaxed_in": "r²SCAN", "starting_structure": "a guess, made by putting other elements into another crystal's structure, and relaxing or resizing it with learned potentials", "slab": {"atoms": 55, "thickness_A": 11.7, "surface_cell": {"a": 6.59, "b": 9.91, "gamma": 90.0}}}, "values": {"surface_energy_J_per_m2": 1.81, "work_function_eV": 3.06, "tensile_surface_stress_averaged_over_directions_N_per_m": 3.0, "outer_atoms_move_out_from_slab_middle_A": {"Zr": -0.12}}, "ground_state": {"method": "r²SCAN", "program": "dft", "energy_above_hull_meV_per_atom": 0, "magnetic_order": "none"}, "run_times": {"this_property": ["The learned potential PET-OMat, first guess at the structure, which DFT may not use (11 atoms): 18 s on 4 vCPUs (AMD EPYC).", "The learned potential PET-OMat, screening and relaxations of candidate slabs, 3 runs (at most 112 atoms): from 32 s (1 face) to 4.0 min (17 faces) on 16 vCPUs, summing to 5.2 min.", "r²SCAN relaxation in a fixed cell, 4 runs (cell with vacuum): from 17 s (22 atoms, 49 k-points, 4 steps) to 53 s (55 atoms, 24 k-points, 5 steps) on 16 vCPUs (AMD EPYC), summing to 2.3 min.", "r²SCAN single point, 7 runs: from 16 s (11 atoms, 1,300 k-points) to 67 s (55 atoms, 48 k-points, cell with vacuum) on 16 vCPUs (AMD EPYC), summing to 4.8 min.", "Together these used 3.3 vCPU-hours.", "These runs were for 4 cuts of its faces together."]}}